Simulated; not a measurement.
{"step": "Ru(C2H5)Cp(CO)2* + O* → Ru(C2H4)Cp(CO)2* + OH*", "covered_by": "O*, 10 in the cell, or 5.9 a nm²", "abbreviations": {"Cp": "cyclopentadienyl, C5H5"}, "face": "Ru(10-15)", "about": "Part of a network of reactions for the thermal atomic layer deposition of Ru on itself. The slab was cut from the crystal at rev-vdW-DF2's lattice (a = 2.711, c = 4.276 Å), and is 7.2 Å thick, with its lowest 50% of atoms held. It has narrow (0001) terraces, between steps of both close-packed sorts. In rev-vdW-DF2's tests of this slab with Cl, CO and an adatom, a finer k-mesh than the energies' moved an energy of adsorption by up to 0.01 eV (0.6%), a wider cell (where the site was the same) by 0.01 eV (0.6%), and more held layers by 0.13 eV (7.0%), where the percentages are of those energies' mean size.", "method": "Plane-wave PAW DFT in our DFT code. rev-vdW-DF2 made the structures and vibrations, from starts that learned potentials proposed, and r²SCAN+rVV10, optB88-vdW and RPBE are single points on those structures. optB88-vdW is close kin to rev-vdW-DF2, so their agreement shows little. RPBE has no dispersion, so it binds large fragments too weakly, to the slab and to each other. A star marks what is adsorbed. Energies are electronic, with no zero-point energy unless they say so. PET-MAD ran with D3 dispersion. The slab is Ru100, with its lowest 50 atoms held, in a cell of 1.69 nm² by 25 Å, with a dipole correction. Its k-mesh is 2×2 shifted for structures and 2×2 shifted for energies, which are extrapolated from a Gaussian smearing of 0.2 eV. Each energy had a search for lower electronic states. rev-vdW-DF2's also tested for a magnet, and the other methods have spin only where it found one. In a bond or a structure the slab's atoms are marked (s) and the layer's (l), and z is from the slab's highest atom under the layer alone. Atoms count as bonded within 1.22 times the sum of their covalent radii plus 0.1 Å, and hollows of different stacking aren't told apart. Wavenumbers are with the slab held still, so by the reduced mass the stretch of a bond to one of its atoms is too low, by up to about half where that atom is much the lighter. The layer is held still too, so the stretch of a heavy atom's bond to one of its light atoms can be several times too low. The layer's copies are spectators, and whatever the equation names is added to them. Every structure has that same count, which stay whole on the slab but are arranged anew, and its energy is taken against the layer alone, as its own search arranged it, which needn't be the lowest way. What is added can squeeze the spectators into the rest of a small cell, which can cost more than on a wide face at this coverage. Only a metal atom that is added, bare or in a complex, may bond to spectators, and not if one of its ligands is their like. Any other bond to one counts as another species, and so as another step. Whether such a layer would form, or last at a process's temperature, isn't tested here. Each reactant and product is at its lowest found, in a cell of its own with the whole layer. But Ru(C2H5)Cp(CO)2* was sought by landing the free molecule, so a lower form may lie behind a barrier. A path may pass through such a form, and the values still count from the given one.", "the_layer_alone_in_rev-vdW-DF2": {"copies_by_their_bonds": {"O to 3 Ru": 8, "O to 2 Ru": 2}}, "search": "The learned potential PET-MAD began 18 scans and 40 guesses with the bonds half made, tried tops in 112 further arrangements of the spectators, and refined the lowest. A further search put DFT's top on the clean face among the spectators. Another search began from a low pose of Ru(C2H5)Cp(CO)2* that DFT had relaxed. DFT tried only the lowest few paths, and a lower one may exist. Moves between sites, of the spectators too, are taken to be faster than the step.", "known_errors": ["Against 15 barriers of small molecules on Ru, Rh, Ir and NiAl, derived from measurements (three are those of functionals that match molecular beams, one of them RPBE), the mean absolute error was 0.41 eV (46% of the mean size) in rev-vdW-DF2, 0.50 (55%) in r²SCAN+rVV10, 0.35 (39%) in optB88-vdW and 0.16 (18%) in RPBE. On average rev-vdW-DF2 put the 7 from the gas 0.56 eV (77%) too low, the 5 splittings on the surface 0.29 eV (31%) too low and the 3 recombinations 0.28 eV (22%) too high. In rev-vdW-DF2, 29 differences between them of over 0.2 eV (0.87 on average) were 58% off, and 86% had the right sign. So rev-vdW-DF2 missed our pass mark (0.2 eV and 25%, with differences under 50% off and 85% right in sign). RPBE met it. Trends between faces are barely tested. No measured case had a halogen, a precursor or a large ligand, or was on Mo or a silicide.", "In all 26 whole reactions that were checked against tabulated enthalpies (of metal halides, carbonyls and RuO₄), all four methods put the way from the gaseous precursor to the film too far uphill, by a mean 1.6 to 1.9 eV a molecule (47% to 57% of the mean size). Their spread doesn't show this error, and how it's shared among the steps is unknown.", "That check is of clean faces. Among spectators only two values were checked, water's binding among O on Ru and CO's barrier to burning among O on Rh (with 0.44 of a layer, against the measured 0.5), and the mean absolute error was 0.18 eV (20% of the mean size) in rev-vdW-DF2, 0.33 (37%) in r²SCAN+rVV10, 0.18 (21%) in optB88-vdW and 0.27 (30%) in RPBE. These are too few for a pass.", "A lower arrangement may exist. A fragment that is no step's reactant has seldom had such a start.", "Of 161 random states and tops on covered faces, a search twice as long from another seed found one lower by over 0.1 eV for 29 (18%), by 1.12 eV at most, and only a higher one for 25. It found one for 1 of the 2 that had none.", "In 14 random cases with no spin in the narrower cells, VASP's r²SCAN+rVV10 gave the saddles' heights over their two ends within 0.008 eV of this program's on average (1.0% of their mean size), and 0.04 eV at worst."], "outcome": "The top is a saddle that was converged on DFT's forces, with a negative curvature along its mode. DFT relaxations from its two sides gave the structures before and after it. Those could stop at 0.05 eV/Å, so either may be a shelf and no true minimum.", "top_above_the_reactants_eV": {"covered": {"rev-vdW-DF2": 1.96, "r²SCAN+rVV10": 2.1, "optB88-vdW": 2.02, "RPBE": 2.19, "range": "0.23 eV, 11% of their mean size (0.14 eV without RPBE)"}}, "rise_of_the_top_from_the_clean_face_eV": {"rev-vdW-DF2": 1.52, "r²SCAN+rVV10": 1.84, "optB88-vdW": 1.49, "RPBE": 1.81, "range": "0.35 eV, 21% of their mean size (0.35 eV without RPBE)", "signs": "agree"}, "rates": {"about": "By transition-state theory, at kT/h over the highest in free energy of the top and the two sides, with no tunnelling, diffusion or count of equivalent paths. Where two fragments meet, a constant is per site, and is to be multiplied by both coverages. The adsorbate's atoms vibrate harmonically on a rigid slab, with imaginary modes and those under 50 cm⁻¹ raised to that, which understates the entropy of what is loosely bound. They leave out the layer's own vibrations and the entropy of its arrangements. The products apart have no energy here, so no rise to them is counted.", "°C": [200, 300, 400], "forward": {"rev-vdW-DF2_zero_point_change_to_the_top_eV": -0.23, "rev-vdW-DF2_prefactor_over_the_top_at_300_°C_per_s": "6.8e+12", "log10_rate_constant_per_s": {"rev-vdW-DF2": [-5.7, -2.4, 0.0], "r²SCAN+rVV10": [-7.1, -3.6, -1.0], "optB88-vdW": [-6.3, -2.9, -0.5], "RPBE": [-8.1, -4.4, -1.7], "range": [2.4, 2.0, 1.7], "range_without_RPBE": [1.4, 1.2, 1.0]}}}, "in_rev-vdW-DF2": {"apart": {"Ru(C2H5)Cp(CO)2*": "Ru to 5 Ru; C to 1 Ru (×3); C to 2 Ru (×2); O to 1 Ru (×2)", "O*": "O to 3 Ru"}, "along_the_path": {"before": {"eV_against_the_top_on_the_structures_mesh": -1.53, "parting_C5–H6_Å": 1.1, "forming_H6–O23_Å": 4.07, "bonded": "Ru to 5 Ru; C to 1 Ru (×3); C to 2 Ru (×2); O to 1 Ru (×2); O to 2 Ru"}, "top": {"eV_against_the_top_on_the_structures_mesh": 0.0, "parting_C5–H6_Å": 1.39, "forming_H6–O23_Å": 1.25, "bonded": "Ru to 5 Ru; C to 1 Ru (×3); C to 2 Ru; O to 2 Ru (×2); C to 3 Ru; O to 1 Ru"}, "after": {"eV_against_the_top_on_the_structures_mesh": -1.52, "parting_C5–H6_Å": 3.23, "forming_H6–O23_Å": 0.98, "bonded": "Ru to 5 Ru; C to 1 Ru (×3); C to 2 Ru; O to 1 Ru (×2); C to 3 Ru; O to 2 Ru"}}, "at_the_top": {"bonds_to_the_slab_Å": {"Ru1–Ru(s)": [2.64, 2.69, 2.77, 2.84, 2.85], "C9–Ru(s)": [2.3], "C11–Ru(s)": [2.22], "C13–Ru(s)": [2.23], "C19–Ru(s)": [2.02, 2.06], "O20–Ru(s)": [2.26, 2.3], "C21–Ru(s)": [2.28, 2.31, 2.47], "O22–Ru(s)": [2.18], "O23–Ru(s)": [2.0, 2.01]}, "own_bonds_Å": {"Ru1–C2": 2.35, "C2–C5": 1.43, "C5–H6": 1.39, "C9–C11": 1.42, "C11–C13": 1.47, "Ru1–C15": 2.29, "C13–C15": 1.47, "Ru1–C17": 2.21, "C9–C17": 1.47, "C15–C17": 1.44, "Ru1–C19": 2.17, "C19–O20": 1.28, "Ru1–C21": 1.94, "C21–O22": 1.23, "H6–O23": 1.25}, "bader_charge_e": -1.51, "bader_charges_e": {"Ru1": 0.48, "C2": -0.12, "C5": -0.13, "C9": -0.11, "C11": -0.11, "C13": -0.12, "C15": -0.12, "C17": -0.09, "C19": 0.29, "O20": -1.06, "C21": 0.5, "O22": -1.06, "O23": -0.83}, "work_function_eV": {"the_layer_alone": 5.87, "with_it": 5.53}, "wavenumbers_cm-1": "1627i 79 105 119 129 138 150 151 166 185 200 220 251 265 276 299 313 336 341 349 372 398 400 419 476 485 491 556 585 600 605 676 764 772 801 807 831 892 905 911 948 950 966 990 1008 1040 1059 1124 1172 1222 1230 1235 1272 1277 1309 1341 1382 1395 1434 1513 2647 2993 3037 3070 3071 3104 3110 3115 3121", "to_the_nearest_spectators_Å": ["H4–O(l) 2.26", "H12–O(l) 2.31", "H10–O(l) 2.62"]}}, "notes": ["Some of the clean face's values are from a cell of another width.", "The two faces' tops are bound in unlike ways, so their difference includes a change of path."], "run_times": ["a search for a fragment's layers with the learned potential PET-MAD (140 atoms): 4,876 s on 16 vCPUs (AMD EPYC).", "anneals by molecular dynamics, and relaxations with a learned potential, and not DFT (110 atoms): 48 s on one shared H100.", "relaxations with a learned potential, and not DFT (110 atoms): 1 s on one shared H100.", "rev-vdW-DF2 relaxation of a slab in our DFT code, 5 runs (110 atoms): 116 to 259 s each on 16 vCPUs (AMD EPYC, Intel Xeon).", "rev-vdW-DF2 single point on a slab in our DFT code, with a search for lower electronic states, 4 runs (110 to 133 atoms): 81 to 1,042 s each on 16 vCPUs (AMD EPYC).", "a search for a fragment's poses with the learned potential PET-MAD (122 atoms): 2,779 s on 16 vCPUs (AMD EPYC).", "a search for a step's saddles with the learned potential PET-MAD, 4 runs (123 to 133 atoms): 464 to 3,316 s each on 16 vCPUs (AMD EPYC).", "a search for a fragment's poses among spectators with the learned potential PET-MAD (132 atoms): 1,595 s on 16 vCPUs (AMD EPYC).", "rev-vdW-DF2 search for a saddle and its ends in our DFT code, with the learned potential PET-MAD choosing the steps, 4 runs (133 atoms): 1,303 to 15,740 s each on 16 vCPUs (AMD EPYC, Intel Xeon).", "r²SCAN+rVV10 single point on a slab in our DFT code, with a search for lower electronic states, 2 runs (110 to 133 atoms): 335 to 550 s each on 16 vCPUs (AMD EPYC).", "optB88-vdW single point on a slab in our DFT code, with a search for lower electronic states, 2 runs (110 to 133 atoms): 96 to 137 s each on 16 vCPUs (AMD EPYC).", "RPBE single point on a slab in our DFT code, with a search for lower electronic states, 2 runs (110 to 133 atoms): 61 to 77 s each on 16 vCPUs (AMD EPYC).", "rev-vdW-DF2 force constants of an adsorbate by finite differences in our DFT code, 4 runs (133 atoms): 1,699 to 2,057 s each on 16 vCPUs (AMD EPYC)."]}